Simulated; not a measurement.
{"formula": "(NH4)2SrFe(CN)6·2H2O", "space_group": "C2/c", "property": "band gap", "method": {"name": "HSE06, without phonons or spin–orbit coupling, but for the values that name the coupling", "program": "dft", "known_error": "In our tests on eight compounds of Cr, Fe, Co or Ni without moments, HSE06's gap was always wider than the measured one, by 0.5 to 2.3 eV, about as much as it lay above plain r²SCAN's."}, "notes": ["If this gap lies between the filled and the empty d levels of Fe, HSE06 may overstate it, since in pyrite it sets such levels over 1 eV farther apart than GW does (Zhang and Jiang, 2021, Front. Chem. 9, 747972).", "Coordinates of k are in the reciprocal axes of the conventional cell."], "structure": {"cell": {"a": 12.103, "b": 7.413, "c": 15.05, "beta": 106.61}, "sites": [["Sr", "4e", 0, 0.2341, 0.25], ["Fe", "4c", 0.25, 0.25, 0], ["C", "8f", 0.138, 0.0868, 0.935], ["C", "8f", 0.1543, 0.3198, 0.0726], ["C", "8f", 0.1876, 0.4335, 0.9145], ["O", "8f", 0.1913, 0.0635, 0.2538], ["N", "8f", 0.0675, 0.0159, 0.3953], ["N", "8f", 0.0984, 0.3685, 0.1201], ["N", "8f", 0.1107, 0.2423, 0.5738], ["N", "8f", 0.1549, 0.449, 0.3614], ["H", "8f", 0.0594, 0.1545, 0.5976], ["H", "8f", 0.0891, 0.2274, 0.5032], ["H", "8f", 0.0969, 0.3739, 0.5907], ["H", "8f", 0.1959, 0.2077, 0.6021], ["H", "8f", 0.2292, 0.0254, 0.7994], ["H", "8f", 0.237, 0.0644, 0.2104]], "relaxed_in": "r²SCAN+rVV10", "starting_structure": "a measured one from the Crystallography Open Database"}, "values": {"band_gap_eV": 5.88, "gap_type": "indirect", "valence_top_at": "zone-boundary point k = (1, 0, 0)", "conduction_bottom_at": "Γ", "least_direct_gap_eV": 5.95, "least_direct_gap_at": "zone-boundary point k = (1, 0, 0)", "band_gap_with_spin_orbit_eV": 5.87}, "ground_state": {"method": "r²SCAN+rVV10", "program": "dft", "energy_above_hull_meV_per_atom": 127, "band_gap_eV": 4.65, "magnetic_order": "none"}, "notes_on_the_results": {"notes": ["The gap with spin–orbit coupling is HSE06's, less the 0.01 eV that the coupling takes from the gap in r²SCAN on this structure.", "In r²SCAN the coupling makes the gap direct."]}, "run_times": {"this_property": ["HSE06 single point with band energies (60 atoms, 9 k-points, bands at 5 k-points): 44 s on 16 vCPUs (AMD EPYC).", "r²SCAN single point, 2 runs (60 atoms): 13 s (18 k-points) and 18 s (60 k-points) on 16 vCPUs (AMD EPYC).", "r²SCAN single point with band energies, 2 runs (60 atoms, 18 k-points): 11 s (bands at 10 k-points) and 25 s (bands at 53 k-points) on 16 vCPUs (AMD EPYC).", "r²SCAN+SOC single point with band energies (60 atoms, 18 k-points, with a search for the band edges over many further k-points): 36 s on 16 vCPUs (AMD EPYC).", "Together these used 39 vCPU-minutes.", "Of these, the runs added for a study of the band edges with spin–orbit coupling (methods run: r²SCAN, r²SCAN+SOC) used 27 vCPU-minutes.", "A calculation may also rest on runs that weren't added for it."]}}